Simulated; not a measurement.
{"formula": "Rb2CdSiO4", "space_group": "C222_1", "property": "relaxed structure and formation energy", "method": {"name": "r²SCAN", "program": "dft", "known_error": "On oxides and halides in our tests, it missed measured formation enthalpies by 0.07 eV per atom and volumes by 1% on average. Its competing phases and elements may have used any of our builds. Put on one zero, their energies agreed within 0.13 meV per atom in nine of ten, but about one magnetic run in fifty ended in another state."}, "notes": ["A learned potential took the relaxation's first steps, and DFT finished it. No distortion of lower symmetry was looked for, except any that an order of spins or orbitals brings, so the crystal may be unstable against one.", "The hull is built from a list of measured and predicted phases of these elements, in the same method. Most of those were relaxed by a learned potential and then loosely by DFT, which in a few left the potential's cell as it was.", "A label such as Rb1 counts that element's sites, in the structure's order.", "The formation energy is relative to bcc Rb, hcp Cd, diamond Si and O₂ molecules.", "Our list of phases has no other structure of this formula, so none was compared.", "The gap in r²SCAN is typically 20 to 30% too narrow, by our tests."], "structure": {"cell": {"a": 10.968, "b": 11.45, "c": 16.721}, "sites": [["Rb", "4a", 0.0399, 0, 0], ["Rb", "4a", 0.4437, 0, 0], ["Rb", "8c", 0.0093, 0.2515, 0.3591], ["Rb", "8c", 0.1986, 0.2515, 0.7332], ["Rb", "8c", 0.2467, 0.4927, 0.8916], ["Cd", "8c", 0.0268, 0.2485, 0.9058], ["Cd", "8c", 0.2341, 0.0127, 0.8429], ["Si", "4b", 0, 0.5171, 0.25], ["Si", "4b", 0, 0.9932, 0.25], ["Si", "8c", 0.2475, 0.2357, 0.007], ["O", "8c", 0.0145, 0.4016, 0.8301], ["O", "8c", 0.0162, 0.0878, 0.8306], ["O", "8c", 0.1221, 0.0752, 0.2543], ["O", "8c", 0.1206, 0.4326, 0.2592], ["O", "8c", 0.1247, 0.1918, 0.5162], ["O", "8c", 0.1333, 0.3287, 0.0084], ["O", "8c", 0.2325, 0.1387, 0.0777], ["O", "8c", 0.24, 0.1734, 0.9177]], "relaxed_in": "r²SCAN", "before_relaxation": {"source": "a measured one from the Crystallography Open Database", "space_group": "C222_1", "cell": {"a": 11.023, "b": 11.426, "c": 16.725}, "sites": [["Rb", "4a", 0.0415, 0, 0], ["Rb", "4a", 0.448, 0, 0], ["Rb", "8c", 0.0058, 0.2508, 0.3585], ["Rb", "8c", 0.2011, 0.2503, 0.7385], ["Rb", "8c", 0.2484, 0.4952, 0.8914], ["Cd", "8c", 0.0177, 0.249, 0.9058], ["Cd", "8c", 0.2402, 0.0085, 0.8436], ["Si", "4b", 0, 0.519, 0.25], ["Si", "4b", 0, 0.988, 0.25], ["Si", "8c", 0.2488, 0.237, 0.0043], ["O", "8c", 0.008, 0.402, 0.83], ["O", "8c", 0.011, 0.091, 0.8297], ["O", "8c", 0.12, 0.071, 0.248], ["O", "8c", 0.12, 0.434, 0.26], ["O", "8c", 0.127, 0.189, 0.51], ["O", "8c", 0.133, 0.325, 0.006], ["O", "8c", 0.235, 0.142, 0.0795], ["O", "8c", 0.245, 0.168, 0.9169]]}}, "values": {"formation_energy_eV_per_atom": -2.198, "energy_above_hull_meV_per_atom": 0, "cohesive_energy_eV_per_atom": 4.52, "band_gap_eV": 3.24, "gap_is_direct": true, "least_direct_gap_eV": 3.24, "density_g_per_cm3": 4.75, "volume_Å3_per_atom": 16.41, "magnetic_order": "none", "dimensions_of_bonding": 3, "is_polar": false, "nearest_neighbours_Å": {"Si–O": 1.63, "Cd–O": 2.17, "Rb–O": 2.82}, "neighbours": {"Rb1": "8 O at 2.86 to 3.26 Å and 2 Cd at 3.26 Å [2 more O at 3.90 Å]", "Rb2": "8 O at 2.86 to 3.29 Å [2 more O at 3.62 Å]", "Rb3 and Rb5": "8 O at 2.82 to 3.31 Å [more O from 3.68 Å]", "Rb4": "8 O at 2.82 to 3.24 Å [2 more O at 3.72 to 3.78 Å]", "Cd1": "5 O at 2.17 to 2.50 Å", "Cd2": "5 O (4 at 2.18 to 2.27 and 1 at 2.55 Å)", "Si1, Si2 and Si3": "4 O at 1.63 to 1.66 Å [SiO₄ tetrahedron, angles 105 to 112°]", "O1, O3, O4, O5, O6 and O7": "1 Si at 1.63 to 1.65 Å, 1 Cd at 2.17 to 2.27 Å (Si–O–Cd 97 to 169°) and 4 Rb at 2.82 to 3.28 Å", "O2 and O8": "1 Si at 1.65 to 1.66 Å, 2 Cd (1 at 2.23 and 1 at 2.50 to 2.55 Å) and 4 Rb at 3.02 to 3.31 Å"}, "shortest_distances_of_other_pairs_Å": {"Cd–Si": 2.96, "Rb–Si": 3.44, "Rb–Rb": 3.63, "Cd–Cd": 3.68}, "lowest_mixture_of_other_formulas": [{"formula": "Rb2SiO3", "space_group": "P2_1/c", "share_of_atoms": 0.75, "formation_energy_eV_per_atom": -2.498, "structure_is_from": "the Materials Project"}, {"formula": "CdO", "space_group": "Fm-3m", "share_of_atoms": 0.25, "formation_energy_eV_per_atom": -1.257, "structure_is_from": "the Materials Project"}], "energy_above_that_mixture_meV_per_atom": -11}, "measured": ["Measured at an unlisted temperature: a = 11.023 Å, b = 11.426 Å and c = 16.725 Å (Hansing and Möller, Journal of Solid State Chemistry 162, 214, 2001; COD 1526254). The relaxed volume is 0.3% smaller. In the measured cell, the relaxed fractional coordinates put every atom within 0.12 Å of its measured place.", "Measured: volume 16.46 Å³/atom (diffraction)."], "notes_on_the_results": {"notes": ["Through its 5 O, each Cd shares edges with 1 Cd and 1 Si, and corners with 3 Si. Through its 4 O, Si1 shares corners with 4 Cd. Through its 4 O, Si2 shares edges with 2 Cd, and corners with 2 Cd. Through its 4 O, Si3 shares an edge with 1 Cd, and corners with 3 Cd. That count leaves out Rb.", "The relaxed crystal is itself among the listed phases, one from the Materials Project, and the Materials Project or the COD lists a sample in its space group.", "No moments survive from a start with parallel spins.", "The band gap is direct, at Γ."]}, "run_times": {"relaxation_and_ground_state": ["The learned potential PET-MAD, first guess at the structure, which DFT may not use (64 atoms): 24 s on 4 vCPUs (AMD EPYC).", "r²SCAN single point, 2 runs (64 atoms): 35 s (16 k-points, spin-polarised) and 37 s (48 k-points) on 16 vCPUs (AMD EPYC).", "r²SCAN relaxation (64 atoms, 16 k-points, 5 steps): 26 s on 16 vCPUs (AMD EPYC).", "r²SCAN single point with band energies, 2 runs (64 atoms, 16 k-points): 25 s (bands at 9 k-points) and 32 s (bands at 21 k-points) on 16 vCPUs (AMD EPYC).", "Together these used 43 vCPU-minutes."]}}